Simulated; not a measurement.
{"formula": "InN", "space_group": "P6_3mc", "property": "sound speeds, the Debye temperature, and rough estimates of the thermal conductivity", "method": {"name": "Christoffel's equation for sound, starting from the crystal as relaxed in r²SCAN", "program": "dft", "run_in": "r²SCAN", "by_quantity": ["Debye temperature, longitudinal speed of sound, transverse speed of sound: r²SCAN, from the elastic constants"], "in_general": "The elastic constants, from strained cells in the ground state's own method, give the speeds and the Debye temperature. Cahill's model gives the conductivity of a glass, and Slack's formula a rough one for the crystal, with no scattering calculated and the anharmonicity guessed from Poisson's ratio. In our test on 51 measured crystals, with r²SCAN's elastic constants, Slack's was typically off by a factor of 2.6, either way. The ground state's own program gives the stresses. Our own scripts fit the elastic constants to them, and apply the published formulas."}, "structure": {"cell": {"a": 3.548, "c": 5.722}, "sites": [["In", "2b", "1/3", "2/3", 0], ["N", "2b", "1/3", "2/3", 0.3794]], "relaxed_in": "r²SCAN", "starting_structure": "a measured one from the Crystallography Open Database"}, "values": {"longitudinal_sound_speed_of_a_polycrystal_in_km/s": 5.61, "shear_sound_speed_of_a_polycrystal_in_km/s": 2.88, "Debye_mean_of_the_sound_speeds_in_km/s": 3.22, "highest_sound_speed_in_any_direction_in_km/s": 5.75, "lowest_sound_speed_in_any_direction_in_km/s": 2.72, "acoustic_impedance_of_a_polycrystal_in_MRayl": 38.5, "Debye_temperature_from_the_elastic_constants_in_K": 383, "least_lattice_thermal_conductivity_at_300_K_by_Cahill's_model_in_W/(m_K)": 0.9, "lattice_thermal_conductivity_at_300_K_by_Slack's_formula_in_W/(m_K)": null}, "notes_on_the_results": {"notes": ["Sound, from the elastic constants by the DFT code's r²SCAN: in a polycrystal 5.61 km/s lengthwise and 2.88 in shear, from a bulk modulus of 140 GPa, a shear modulus of 56.7 GPa and a density of 6.86 g/cm³. Its acoustic impedance is 38.5 MRayl.", "The three waves' speeds in km/s are 5.71, 2.88 and 2.72 along a; 5.75, 2.72 and 2.72 along c. Over all directions they range from 2.72 to 5.75.", "Debye temperature: 383 K, from a mean speed of 3.22 km/s, which is over the single crystal's directions and weights the slowest waves most.", "Cahill's model gives 0.90 W/(m K) at 300 K for the conductivity that its lattice would have as a glass, which is roughly the least that it could have.", "In r²SCAN it is a metal, whose electrons carry and scatter heat, so Slack's estimate is left out."]}, "run_times": {"this_calculation": ["r²SCAN relaxation in a fixed cell for the elastic constants, 4 runs (4 atoms, 5,733 k-points): from 13 s (3 steps) to 85 s (5 steps) on 16 vCPUs (Intel Xeon), summing to 2.9 min."]}}